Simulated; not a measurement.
{"formula": "EuZnB5O10", "space_group": "P2_1/c", "property": "Mössbauer parameters", "of": {"nucleus": "151Eu"}, "method": {"name": "r²SCAN", "program": "dft", "known_error": "In our tests its isomer shifts missed 26 measured ones by 1.3 mm/s on average, of a range of 14."}, "notes": ["The parameters are for atoms at rest. Velocities are for the γ ray of 21.54 keV. The coupling is eQVzz, for the ground level's tabulated quadrupole moment Q of +903 mb (Stone, IAEA, INDC(NDS)-0833, 2021).", "The isomer shift is against EuF₃, from the density at the nucleus by a straight line that is fitted to the measured shifts of 26 sites. It spreads the shifts of Eu(II) about half as widely again as they are measured. For Eu(III) it has held only in oxides and a fluoride. Beside Cl and Br, r²SCAN left that ion partly divalent, and its shift 4 mm/s too low. We haven't compared this nucleus's calculated couplings with measured ones.", "Spin–orbit coupling is left out, which can move the gradients at and beside Eu. In our tests it moved some heavy elements' by next to nothing, and Bi's in Bi₂Se₃ by over half.", "The gradients are those of the magnetic state, whose order, uneven filling of the orbitals or slight distortion can give a site a gradient or an asymmetry that the structure's symmetry forbids.", "The remaining notes are on the crystal's structure and ground state.", "r²SCAN puts Eu's filled 4f levels too high, which narrows the gap of a compound of divalent Eu or closes it, and its volume can be 5% too small. It also binds trivalent Eu too weakly, by about 0.6 eV for each Eu atom beyond its usual error, in our test against measurement.", "Beside the open 4f shell of trivalent Ce, Eu or Yb, the gap in r²SCAN usually opens at the 4f levels, and was 4 to 8 times too narrow in our tests on five oxides.", "r²SCAN can choose the wrong magnetic order, or give one to a crystal that really has none."], "caution": "The crystal's structure or ground state is in some doubt; see the notes after the results.", "values": {"sites": {"Eu": {"isomer_shift_mm_per_s": 0.5, "quadrupole_coupling_mm_per_s": null}}}, "structure": {"cell": {"a": 8.659, "b": 7.607, "c": 12.462, "beta": 131.17}, "sites": [["Eu", "4e", 0.0489, 0.1835, 0.2384], ["Zn", "4e", 0.4832, 0.5883, 0.8749], ["B", "4e", 0.0905, 0.6738, 0.6063], ["B", "4e", 0.1519, 0.6002, 0.9976], ["B", "4e", 0.2751, 0.0304, 0.0542], ["B", "4e", 0.3452, 0.5766, 0.2604], ["B", "4e", 0.4805, 0.1875, 0.9139], ["O", "4e", 0.0248, 0.7273, 0.9824], ["O", "4e", 0.0887, 0.1043, 0.9174], ["O", "4e", 0.1157, 0.5506, 0.8794], ["O", "4e", 0.1988, 0.7092, 0.2314], ["O", "4e", 0.2365, 0.5302, 0.6483], ["O", "4e", 0.3124, 0.5348, 0.1293], ["O", "4e", 0.3175, 0.088, 0.8062], ["O", "4e", 0.3237, 0.6271, 0.5079], ["O", "4e", 0.4273, 0.1517, 0.4315], ["O", "4e", 0.4494, 0.1497, 0.1326]], "relaxed_in": "r²SCAN", "starting_structure": "a measured one from the Crystallography Open Database"}, "ground_state": {"method": "r²SCAN", "program": "dft", "energy_above_hull_meV_per_atom": 0, "magnetic_order": "ferromagnetic", "kind_of_order_is_decided_in_this_method": false}, "notes_on_the_results": {"notes": ["At Eu the calculation gives a quadrupole coupling eQVzz of −19.09 mm/s, from Vzz = −15.2 towards a neighbouring O and η = 0.50, with Vzz in 10²¹ V/m².", "No quadrupole coupling is given as a value, since the f shell isn't half full, and this calculation can't be relied on for which of its orbitals are filled.", "No hyperfine field is given, since in our tests at Eu and Gd its contact part was 3 to 8 times the whole measured field.", "The remaining notes are on the crystal's structure and ground state.", "Its Eu has a moment of about 6 μB, which marks it as trivalent, or nearly so. The real trivalent ion has no moment in its ground state, since its orbital moment, which is left out here, cancels its spin. r²SCAN also puts its one empty majority-spin 4f level at or just above the Fermi level, which closes any real gap or makes it far too narrow.", "The magnetic order is undecided, since the lowest states are too close to rank with confidence."]}, "run_times": {"this_property": ["r²SCAN single point with electric field gradients (68 atoms, 72 k-points, spin-polarised): 2.2 min on 16 vCPUs (AMD EPYC)."]}}